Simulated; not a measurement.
{"formula": "MgCN2", "space_group": "P6_3/mmc", "property": "lattice thermal conductivity", "of": {"temperature_K": 300}, "method": {"name": "the phonons' Boltzmann equation with three-phonon, four-phonon and isotope scattering, and wave-like tunnelling between branches, on forces from r²SCAN", "program": "The DFT code, and phono3py 4.13, with our own scripts for the force constants, the four-phonon rates and the isotopes' scattering", "known_error": "In our test of r²SCAN near 300 K on 44 crystals that are bonded in three dimensions, it lay typically 13% above single crystals' measured values and 50% above polycrystals', and one in ten was off by a factor of 2. Our first tests had four-phonon rates from the quartic constants alone. With this record's method, on r²SCAN's or r²SCAN+rVV10's forces from the DFT code, 68 crystals' conductivities near 300 K lay a median of 12% above their measured values, and missed them by a factor of 1.3 on average. Most of those have no molecular ion."}, "notes": ["The crystal is taken as perfectly ordered, and any mixing of its elements on one kind of site, as in a solid solution, would usually lower the conductivity, and greatly if their masses differ widely.", "The conductivity is a mean over directions, for the perfect lattice as it is at 0 K, whether or not that survives to this temperature.", "The force constants were fitted to the forces in 78 randomly displaced supercells, with Born charges found by perturbation theory with r²SCAN.", "The strongest bonds set the cubic forces' share, which says little of a loosely held atom.", "The carriers' medians are weighted by the heat that each mode carries, and that of the free path needn't be the product of the other two. These medians follow whichever modes still carry the heat, so more scattering can raise them.", "Branches are counted from the lowest at each wavevector.", "The phonons' mesh has 1,445 wavevectors, and a listed mode's share of the heat is that of all its equivalent wavevectors together. The modes nearest Γ also stand for the longer waves that the mesh misses, so their shares, and those of the lowest frequencies, depend on the mesh.", "Tunnelling between branches is in the conductivity, and is left out of the shares of the heat and of the medians.", "The grains' walls are taken to scatter every phonon. The values by axis within one grain have the bulk crystal's tunnelling.", "Wavevectors q are in the reciprocal axes of the conventional cell.", "The remaining notes are on the crystal's structure and ground state.", "The gap in r²SCAN is typically 20 to 30% too narrow, by our tests."], "caution": "Some of these results are doubtful; see the notes after them.", "values": {"conductivity_W_per_m_K": 27, "conductivity_by_axis_W_per_m_K": {"a": 28, "b": 28, "c": 25}, "isotopically_pure_conductivity_W_per_m_K": 28, "conductivity_in_100_nm_grains_W_per_m_K": 20, "conductivity_by_axis_within_one_100_nm_grain_W_per_m_K": {"a": 21, "b": 21, "c": 18}, "frequency_below_which_heat_is_carried_in_100_nm_grains_cm-1": {"50%": 177, "90%": 292}, "percent_of_heat_by_the_lowest_three_branches_in_100_nm_grains": 49, "lattice_thermal_diffusivity_mm2_per_s": 11, "isochoric_heat_capacity_MJ_per_m3_K": 2.45, "heat_carriers": {"median_free_path_nm": 26, "median_speed_km_per_s": 4.6, "median_lifetime_ps": 4.6, "percent_of_heat_capacity_that_carries_half_the_heat": 5.3}, "frequency_below_which_heat_is_carried_cm-1": {"50%": 162, "90%": 280}, "percent_of_heat_by_frequency_cm-1": {"0 to 50": 5, "50 to 100": 22, "100 to 150": 19, "150 to 200": 22, "200 to 250": 15, "250 to 300": 10, "300 to 350": 4, "over 350": 2}, "percent_of_heat_by_branch": {"1": 20, "2": 15, "3": 17, "4": 15, "5": 16, "6": 3, "7 to 24": 14}, "modes_that_carry_the_most_heat": [{"branch": 2, "at": "q = (2/17, 1/17, 1/5)", "equivalent_wavevectors": 24, "frequency_cm-1": 93, "speed_km_per_s": 8.1, "lifetime_ps": 13, "percent_of_heat": 2.8}, {"branch": 5, "at": "q = (1/17, 0, 1/5)", "equivalent_wavevectors": 12, "frequency_cm-1": 93, "speed_km_per_s": 12, "lifetime_ps": 5.7, "percent_of_heat": 1.9}, {"branch": 1, "at": "q = (1/17, 0, 0)", "equivalent_wavevectors": 6, "frequency_cm-1": 15, "speed_km_per_s": 2.5, "lifetime_ps": 220, "percent_of_heat": 1.9}, {"branch": 3, "at": "q = (1/17, 0, 1/5)", "equivalent_wavevectors": 12, "frequency_cm-1": 53, "speed_km_per_s": 6.9, "lifetime_ps": 16, "percent_of_heat": 1.8}, {"branch": 4, "at": "q = (1/17, 0, 0)", "equivalent_wavevectors": 6, "frequency_cm-1": 55, "speed_km_per_s": 7.8, "lifetime_ps": 18, "percent_of_heat": 1.4}, {"branch": 1, "at": "q = (3/17, 1/17, 1/5)", "equivalent_wavevectors": 24, "frequency_cm-1": 107, "speed_km_per_s": 7.1, "lifetime_ps": 7.7, "percent_of_heat": 1.3}, {"branch": 3, "at": "q = (2/17, 0, 1/5)", "equivalent_wavevectors": 12, "frequency_cm-1": 85, "speed_km_per_s": 7.6, "lifetime_ps": 12, "percent_of_heat": 1.3}, {"branch": 2, "at": "q = (3/17, 0, 1/5)", "equivalent_wavevectors": 12, "frequency_cm-1": 98, "speed_km_per_s": 8.1, "lifetime_ps": 11, "percent_of_heat": 1.2}], "heat_capacity_weighted_anharmonic_linewidth_percent_of_frequency": 1.1, "cubic_forces_at_classical_thermal_displacements_percent_of_harmonic": 15, "four_phonon_percent_of_heat_carrying_phonons_scattering": 14, "tunnelling_percent_of_conductivity": 1}, "structure": {"cell": {"a": 3.263, "c": 9.421}, "sites": [["Mg", "2a", 0, 0, 0], ["C", "2c", "1/3", "2/3", 0.25], ["N", "4f", "1/3", "2/3", 0.1202]], "relaxed_in": "r²SCAN", "starting_structure": "a calculated one from the Alexandria database"}, "ground_state": {"method": "r²SCAN", "program": "dft", "energy_above_hull_meV_per_atom": 0, "magnetic_order": "none"}, "notes_on_the_results": {"notes": ["The isotopes' scattering is by Tamura's formula, with each atom's density of modes from our own sum over 41,666 wavevectors, in place of phono3py's widths.", "The four-phonon rates are our own sum of the golden rule. Beside the quartic constants, their amplitude has the cubic ones in second order, which cancel much of the quartic term where stiff bonds swing.", "Resonances, which the three-phonon rates already count, are subtracted from the four-phonon ones, and a rate that then falls below zero is set to zero.", "The conductivity would be 24% higher without four-phonon scattering, and 9% lower in the relaxation-time approximation.", "Our own correction for the longest sound waves, which phono3py's mesh samples poorly, gives 4% of the conductivity.", "By the fitted force constants, the lowest optical mode at Γ is 41 cm⁻¹, moving the atoms mostly perpendicular to c, with 57% of its kinetic energy on N and 43% on Mg; and the lowest mode of the waves that double the cell, at A, is 26 cm⁻¹, moving the atoms mostly perpendicular to c, with 50% of its kinetic energy on N, 40% on Mg and 10% on C. Under 40 cm⁻¹ the fit can be off by tens of cm⁻¹, and can hide a weak instability.", "In its harmonic spectrum, by frozen waves, a mode at Γ or on the zone's boundary is too soft, beside the calculation's noise, to be sure of its frequency or that it's real."]}, "run_times": {"this_property": ["Drawing of randomly displaced supercells: 1 s on 4 vCPUs (AMD EPYC).", "r²SCAN single point, 80 runs: from 8 s (32 atoms, 2×2×2 k-mesh) to 19 s (40 atoms, 12 k-points) on 4 vCPUs (AMD EPYC), summing to 17 min.", "r²SCAN single point, 2 runs (40 atoms, 24 k-points): 8 to 9 s each on 16 vCPUs (AMD EPYC).", "r²SCAN DFPT permittivity and Born charges with their ground state (8 atoms, 147 k-points, further k-points of its own for the field's response): 14 s on 4 vCPUs (AMD EPYC).", "phono3py and our own script, phonon Boltzmann transport with three-phonon scattering and randomly sampled four-phonon processes, after a fit of force constants to given forces (8 atoms, 1,445 three-phonon q-points): 20 min on 16 vCPUs (AMD EPYC).", "Together these used 6.5 vCPU-hours."]}}